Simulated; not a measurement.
{"formula": "Nb2Co6B", "space_group": "Fm-3m", "property": "a calculation that gave no result", "of": {"calculation": "magnetocrystalline anisotropy", "settings": {"functional": "r2SCAN", "self-consistent": false}}, "method": {"name": "magnetocrystalline anisotropy, for the crystal as relaxed in r²SCAN", "program": "dft"}, "notes": ["The remaining notes are on the crystal's structure and ground state.", "r²SCAN puts the magnetic metals Cr, Fe and Co too low in energy beside many of their compounds, so one that has been made can seem unstable, most of all where that element is among its competing phases.", "r²SCAN can give a metal moments that are too large, or that the real one lacks, and can choose the wrong order."], "caution": "The crystal's structure or ground state is in some doubt; see the notes after the results.", "structure": {"cell": {"a": 7.386}, "sites": [["Nb", "8c", 0.25, 0.25, 0.25], ["Co", "24e", 0.2602, 0, 0], ["B", "4a", 0, 0, 0]], "relaxed_in": "r²SCAN", "starting_structure": "a calculated one from the Open Quantum Materials Database"}, "ground_state": {"method": "r²SCAN", "program": "dft", "energy_above_hull_meV_per_atom": 113, "magnetic_order": "antiferromagnetic", "kind_of_order_is_decided_in_this_method": false}, "notes_on_the_results": {"notes": ["The anisotropy is not settled, since the spins' response to spin–orbit coupling comes out unstable. An unstable response may be the method's fault, or the calculated collinear order may be no minimum.", "The remaining notes are on the crystal's structure and ground state.", "The magnetic order is undecided, since the lowest states are too close to rank with confidence.", "In its magnetic order, a distortion strains the crystal by up to 1.1% and shifts atoms by up to 0.01 Å, which is averaged out in the structure that is given."]}, "run_times": {"this_calculation": ["r²SCAN single point with force-theorem magnetic anisotropy, stopped by an error, 3 runs (9 atoms, 7×7×7 k-mesh, spin-polarised): 40 to 57 s each on 16 vCPUs (AMD EPYC), summing to 2.4 min."]}}